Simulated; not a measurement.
{"material": "amorphous Sb₃₄Se₆₆", "nominal_atomic_percent": {"Sb": 34.0, "Se": 66.0}, "how_its_cells_were_made": "A learned potential (a NEP) made 4 melts of about 100 atoms. Molecular dynamics on the forces of r²SCAN+rVV10, by our DFT code at Γ and a low cutoff, cooled them from 1200 to 300 K at 14 K/ps, under 0.3 GPa. The same functional and build, without spin, then relaxed each glass's atoms and volume at 0 K. The load was chosen to bring six trial glasses near their measured densities when a learned potential cooled them. So fast a quench leaves more disorder than a real glass has, and keeps some of its melt's bonds. The composition may really crystallise or unmix.", "cell": "Number 1 of 4. One cell's values scatter about the glass's.", "atoms_in_the_cell": {"Sb": 34, "Se": 66}, "structure": {"method": "A quench on DFT's forces, last relaxed in r²SCAN+rVV10 by our DFT code.", "cubic_cell_side_angstrom": 14.641, "positions_angstrom": {"Sb": [[10.76, 4.47, 4.55], [10.62, 13.8, 13.66], [2.14, 9.69, 2.2], [6.08, 8.28, 10.55], [8.78, 2.62, 12.79], [10.45, 5.57, 9.13], [7.0, 10.3, 14.5], [9.73, 0.89, 8.3], [9.37, 12.1, 5.28], [13.33, 8.33, 5.17], [6.64, 1.03, 10.19], [4.81, 13.79, 14.39], [14.36, 0.14, 0.03], [3.82, 2.78, 0.87], [13.11, 13.33, 10.83], [8.92, 6.97, 1.24], [2.3, 13.14, 12.11], [1.39, 0.81, 3.46], [6.03, 7.55, 5.58], [2.92, 4.37, 4.78], [5.13, 10.82, 4.24], [0.3, 3.56, 12.25], [4.23, 3.49, 11.68], [13.14, 11.62, 7.68], [13.77, 6.98, 1.71], [8.0, 0.78, 1.42], [2.96, 9.61, 8.89], [8.82, 8.49, 7.45], [4.47, 12.76, 7.98], [1.62, 1.54, 7.27], [6.32, 6.05, 13.62], [11.01, 10.0, 0.65], [12.24, 1.1, 5.18], [12.6, 6.85, 12.66]], "Se": [[3.42, 5.77, 6.96], [7.61, 2.51, 8.32], [4.94, 11.5, 1.08], [3.13, 1.68, 13.21], [2.82, 7.4, 3.19], [14.15, 9.38, 2.78], [13.9, 14.24, 2.55], [10.84, 8.17, 2.56], [0.81, 8.55, 6.74], [0.64, 10.04, 10.19], [9.47, 8.45, 13.82], [1.72, 13.77, 6.32], [6.94, 5.81, 11.11], [3.8, 5.44, 13.33], [5.24, 4.56, 3.54], [8.32, 8.57, 4.87], [11.57, 5.06, 14.34], [12.91, 3.46, 10.6], [12.62, 14.1, 8.29], [4.61, 11.23, 10.17], [6.82, 13.29, 6.92], [5.63, 13.31, 4.83], [13.01, 5.55, 9.45], [6.68, 3.3, 5.01], [13.33, 8.83, 14.16], [6.94, 8.59, 1.85], [8.76, 11.44, 2.1], [11.59, 11.45, 3.98], [2.54, 11.24, 4.21], [9.61, 11.58, 12.62], [11.53, 9.22, 10.29], [10.87, 6.92, 6.97], [5.29, 8.73, 13.06], [0.42, 6.11, 12.84], [10.45, 11.02, 7.33], [7.34, 14.22, 13.83], [10.26, 11.2, 10.34], [2.01, 3.8, 10.33], [1.7, 13.12, 0.08], [1.74, 6.6, 1.23], [0.51, 0.21, 11.24], [1.02, 10.89, 12.34], [1.2, 12.31, 8.17], [12.93, 12.67, 13.97], [1.22, 6.36, 7.5], [6.99, 6.51, 7.75], [4.24, 0.34, 9.36], [9.59, 0.12, 5.75], [5.31, 9.84, 6.71], [13.78, 5.98, 4.33], [11.47, 3.14, 6.7], [4.58, 0.49, 1.95], [6.58, 3.29, 13.95], [0.15, 2.44, 5.21], [8.19, 13.68, 9.5], [1.31, 2.74, 1.73], [9.73, 5.07, 12.79], [10.05, 2.07, 0.34], [3.72, 7.44, 10.1], [13.53, 12.11, 5.15], [11.44, 0.51, 11.56], [8.62, 3.04, 3.74], [3.73, 2.11, 5.83], [11.84, 2.59, 3.09], [9.68, 7.7, 10.48], [9.78, 13.6, 2.18]]}}, "density": {"method": "The volume that r²SCAN+rVV10 gave in our DFT code, after its own quench.", "known_error": "It wasn't checked against measurements of glasses with Sb or Te.", "g_per_cm3": 4.95}, "thermal_conductivity": {"method": "Calculated by the harmonic theory of Allen and Feldman, in r²SCAN+rVV10 without spin, by our plane-wave PAW DFT code. That relaxed the cell's atoms again at its volume, to 0.003 eV/Å, and found its force constants by perturbation theory, at 300 eV and Γ. They were interpolated to 4×4×4 wavevectors, with the long-ranged forces of the Born charges. A mode's diffusivity sums its couplings to the others by the heat flux, and we gave that sum's delta function a Gaussian's standard deviation of 0.32 meV, which is four spacings of the lower half of the modes. The modes have Bose–Einstein statistics, and the structure is frozen at every temperature. Anharmonicity, the long free paths of sound waves, any electrons' heat and a film's interfaces are left out.", "known_error": "It usually reads low, and it failed its check on changes. For about 35 chalcogenide glasses and films at room temperature, it gave a median of about 0.75 of the measured value, and 0.6 to 1.15 for eight in ten. Most bulk selenides read about 0.7, as did Ge₂Sb₂Te₅, the best-measured film, while one laboratory's films and two Te-rich glasses mostly read high. It followed the changes among bulk Ge–Ga–Se glasses, but among like tellurides it did worse than assuming none. Other temperatures are unchecked, and many such glasses soften or crystallise below 600 K. Those checks were on cells that learned potentials had cooled, and none has tested cells that DFT cooled.", "at_300_k_w_per_m_k": 0.162, "along_x_y_and_z_at_300_k_w_per_m_k": [0.189, 0.141, 0.156], "by_temperature_w_per_m_k": {"100 K": 0.146, "150 K": 0.155, "200 K": 0.159, "250 K": 0.161, "300 K": 0.162, "400 K": 0.163, "500 K": 0.164, "600 K": 0.164}}, "dielectric_response": {"method": "Perturbation theory in r²SCAN+rVV10 by our DFT code, on one shifted k-point, with the ions' part from the harmonic modes at Γ. One soft mode can dominate that part in a cell.", "known_error": "These weren't checked against measurements, and defect levels in a quenched cell's gap can inflate them. In 99 chalcogenide cells the electronic constant was a median 6% above that of a method in VASP, and the static one 9%. In this cell, the program warned that the k-points may be too few for this response.", "electronic_dielectric_constant": 9.65, "static_dielectric_constant": 21.8, "mean_born_charges_e": {"Sb": 3.07, "Se": -1.58}}, "run_times": ["r²SCAN+rVV10 relaxation, perturbation theory with a field and Allen–Feldman sums in our DFT code (100 atoms): 972 s on 16 vCPUs (Intel Xeon)."]}